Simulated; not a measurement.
{"what": "The least recoil energy that knocks SiCl off a surface, as in sputtering and in the ion step of plasma atomic layer etching", "surface": "Si(100)-(2×1), with one H on each dimer atom, then modified (H replaced by Cl: 2 in the cell, or 1.7 per nm²)", "kick": "It's given to the group SiCl, led by its Si, along the outward normal. All its atoms get the same velocity, whereas a real collision usually hits one. Of a recoil of the Si alone, only 44% would be the motion of the group as a whole, so its threshold could be quite different.", "series": "Other records change the material, its ending, the modifier, its coverage, the kicked atoms or the angle.", "method": "Born–Oppenheimer molecular dynamics in plane-wave PAW DFT, with r²SCAN in VASP, a cutoff of 400 eV and no dipole correction. It has a shifted 2×2 mesh, Gaussian smearing of 0.08 eV, whose free energy it follows, and the PAW files Cl, H and Si.", "search": "The kicked atoms are given one common velocity, and the rest start still, at 0 K. Velocity Verlet moves them on VASP's forces, with no thermostat and a time step that keeps each move under about 0.1 Å. As bonds stretch, the electrons are solved again from spin-polarised starts, and a lower state is taken. A trial near the threshold then goes back to about where that state became the lower. The energy that it still gains is added to the outward motion of the kicked atoms and their ligands. A trial ends once the leading atom has turned back, or has come clear, with whatever it carries, by 2.5 Å more than the covalent radii's sum and at least 4 Å, or by 0.8 Å less once it's over the whole slab and pulled by under 0.2 eV/Å. One that does neither in 1.6 ps or 700 steps, or that nears the slab's next image, counts as not leaving. One that is clear counts as leaving if it has energy to spare. That is its kinetic energy along the normal, less the binding that remains and the numerical drift of the total energy, of which a hot molecule, or one with atoms that weren't kicked, is charged only its rise's share. The binding comes from the slab and the fragment calculated apart, each neutral and as it stands. Kicks are tried until one that takes it off and one that doesn't lie within 6%. That assumes that a stronger kick never does less, which can fail where the atom runs into others or can take them with it. Where that seemed likely, a weaker kick was tried too.", "limits": "This is one site and one direction, and counts only the first flight. What leaves is taken to be neutral, and the electrons stay in their lowest state that was found. Their total spin is free to change, which a real flight may be too quick for, and would then cost more. There are no vibrations, which would spread the threshold, and no spin–orbit coupling, which would lower it for a heavy open-shell atom. It isn't the ion energy at which sputtering begins, since an ion passes on only part of its energy, and that has to be turned outwards.", "check_against_measurements": "Three thresholds in r²SCAN were checked against electron-beam damage. A threshold's largest part is the energy to free an atom, which was checked by 24 elements' cohesive energies, without zero-point or spin–orbit terms. In r²SCAN those are a mean of 0.36 eV (6%) off, and the differences between elements 0.51 eV (25%), of which 94% have the right sign. The three thresholds meet the marks that were set beforehand, but those differences miss theirs, of 20%, so a comparison between elemental solids is rough. Si's own cohesive energy is 4.67 eV, 0.2% over its sublimation enthalpy at 298 K (CODATA, 1989). Its bonds to other elements weren't checked.", "slab": "Cl₂H₂₂Si₅₆, over 118 Å². The slab was cut from the bulk crystal, with 7 atomic layers and an H-capped back. The lowest 2 layers and their H are held. Of the surface before its modification: This is the flat monohydride, whereas a wafer that was last cleaned in HF is rougher and richer in H. The modified layer is the lowest, in r²SCAN+rVV10 in our DFT code, of those that learned potentials proposed after 5,462 trial structures. A plasma leaves a layer that is less ordered, and often thicker. Its lattice is r²SCAN+rVV10's, from our DFT code. Its free atoms were relaxed in r²SCAN in VASP, to a largest force of 0.02 eV/Å.", "threshold_in_r²SCAN": {"eV": 9.89, "between_eV": [9.629, 10.16], "found": "as the middle of those two kicks, to within 2.7%", "the_Si_leaves_just_above_it_as": "SiCl", "ratio_to_the_frozen_removal_energy": 1.57}, "the_kicked_atoms": {"about": "In r²SCAN, before the kick. Bonds are judged by distance, up to 1.25 times the covalent radii's sum, but none is counted between a compound's cations, and only one for an H on a non-metal. Bader's charges scatter by about 0.1 e between like atoms, and divide a bond between the host's own atoms unreliably.", "kicked_mass_Da": 63.5, "depth_of_the_Si_under_the_highest_atom_Å": 1.95, "bonds_to_the_rest_Å": {"Si–Si": [2.35, 2.35, 2.42]}, "bonds_within_the_group_Å": {"Si–Cl": [2.08]}, "Bader_charges_e": {"the_kicked_Si": 0.62, "the_whole_group": -0.13, "mean_of_the_atoms_that_hold_it": {"Si": 0.25}}, "the_slab's_gap_on_these_k_points_eV": 1.67}, "frozen_removal_energy": {"about": "The energy to take the kicked atoms far away with every atom frozen, theirs and the slab's, as single points on the r²SCAN structure. The slab and the free atoms are each neutral, and each the lowest that a few starting spins led to. The other methods start from r²SCAN's electronic states, and only rVV10 has long-range dispersion. Nothing relaxes, so it's more than a desorption energy.", "eV": {"r²SCAN": 6.3, "r²SCAN+rVV10": 6.54, "PBEsol": 6.27, "RPBE": 5.52, "HSE06": 6.37}, "the_methods": "agree that it costs energy", "spread_eV": 1.01, "spread_%_of_r²SCAN's": 16.1, "moments_in_r²SCAN_μB": {"free SiCl": 1, "the slab that is left": 1.0}}, "trials_in_r²SCAN": [{"kick_eV": 9.127, "outcome": "the Si turned back", "after_fs": 208, "steps_calculated": 98, "highest_rise_of_the_group's_centre_Å": 3.05, "drift_of_the_total_energy_%_of_the_kick": 1.9}, {"kick_eV": 9.629, "outcome": "the Si turned back", "after_fs": 517, "steps_calculated": 245, "highest_rise_of_the_group's_centre_Å": 3.76, "gained_by_changes_of_spin_state_eV": 0.06, "drift_of_the_total_energy_%_of_the_kick": 4.1}, {"kick_eV": 10.16, "outcome": "SiCl leaves", "after_fs": 164, "steps_calculated": 79, "highest_rise_of_the_group's_centre_Å": 4.17, "kinetic_energy_along_the_normal_eV": 0.46, "binding_that_remains_eV": 0.14, "spare_eV": 0.26, "gained_by_changes_of_spin_state_eV": 0.02, "drift_of_the_total_energy_%_of_the_kick": 1.2}, {"kick_eV": 10.48, "outcome": "SiCl leaves", "after_fs": 143, "steps_calculated": 70, "highest_rise_of_the_group's_centre_Å": 4.21, "kinetic_energy_along_the_normal_eV": 0.96, "binding_that_remains_eV": 0.14, "spare_eV": 0.74, "gained_by_changes_of_spin_state_eV": 0.07, "drift_of_the_total_energy_%_of_the_kick": 1.1}, {"kick_eV": 11.41, "outcome": "SiCl leaves", "after_fs": 86, "steps_calculated": 54, "highest_rise_of_the_group's_centre_Å": 3.51, "kinetic_energy_along_the_normal_eV": 3.17, "binding_that_remains_eV": 0.2, "spare_eV": 2.92, "gained_by_changes_of_spin_state_eV": 0.02, "drift_of_the_total_energy_%_of_the_kick": 0.6}], "the_slowest_flight_that_left": {"about": "In r²SCAN, after the kick of 10.16 eV. The rise, the kinetic energy and the pull are along the normal, for the centre of mass of the kicked atoms with any ligands that hung on them, less any that have broken away. Their moment is that within the PAW spheres, which hold only part of it.", "columns": ["fs", "rise_Å", "kinetic_energy_eV", "the_cell's_potential_energy_eV", "pull_back_eV_per_Å", "moment_μB"], "rows": [[9.44, 0.52, 9.16, 0.97, 3.53, 0.0], [19.55, 1.02, 6.99, 2.86, 4.86, 0.0], [32.52, 1.55, 4.45, 4.9, 3.85, 0.0], [47.51, 2.05, 3.01, 6.13, 2.09, 0.0], [65.11, 2.54, 2.12, 6.94, 1.81, 0.0], [87.11, 3.03, 1.29, 7.46, 1.46, 0.0], [115.71, 3.53, 0.77, 8.09, 0.74, 0.15], [150.91, 4.01, 0.5, 8.21, 0.32, 0.27]], "hardest_pull_eV_per_Å": 4.95, "at_a_rise_of_Å": 1.17, "as_SiCl_comes_clear": {"angle_from_the_normal_deg": 36, "kinetic_energy_of_its_sideways_motion_eV": 0.25, "kinetic_energy_of_its_rotation_and_vibration_eV": 0.55, "kinetic_energy_of_the_slab_eV": 1.3, "largest_move_of_an_atom_of_the_slab_Å": 1.31}}, "tests_of_the_method": {"The frozen removal energy in r²SCAN on a Γ-centred 3×3 mesh": {"eV": 6.3, "difference_eV": 0.0, "difference_%": 0.0}}, "structure": {"about": "In Å, with atoms counted from 0.", "cell": [[10.872, 0.0, 0.0], [0.0, 10.872, 0.0], [0.0, 0.0, 24.9]], "symbols": ["Si", "Si", "Si", "Si", "Si", "Si", "Si", "Si", "Si", "Si", "Si", "Si", "Si", "Si", "Si", "Si", "H", "H", "H", "H", "H", "H", "H", "H", "H", "H", "H", "H", "H", "H", "H", "H", "Si", "Si", "Si", "Si", "Si", "Si", "Si", "Si", "Si", "Si", "Si", "Si", "Si", "Si", "Si", "Si", "Si", "Si", "Si", "Si", "Si", "Si", "Si", "Si", "Si", "Si", "Si", "Si", "Si", "Si", "Si", "Si", "Si", "Si", "Si", "Si", "Si", "Si", "Si", "Si", "H", "H", "Cl", "Cl", "H", "H", "H", "H"], "positions": [[5.436, 5.436, 2.928], [8.154, 8.154, 2.928], [5.436, 0.0, 2.928], [8.154, 2.718, 2.928], [0.0, 5.436, 2.928], [2.718, 8.154, 2.928], [0.0, 0.0, 2.928], [2.718, 2.718, 2.928], [9.513, 6.795, 4.287], [1.359, 9.513, 4.287], [9.513, 1.359, 4.287], [1.359, 4.077, 4.287], [4.077, 6.795, 4.287], [6.795, 9.513, 4.287], [4.077, 1.359, 4.287], [6.795, 4.077, 4.287], [4.63, 4.63, 2.006], [6.242, 6.242, 2.006], [7.348, 7.348, 2.006], [8.959, 8.959, 2.006], [4.632, 10.068, 2.0], [6.239, 0.804, 2.0], [7.35, 1.914, 2.0], [8.957, 3.522, 2.0], [0.804, 6.239, 2.0], [10.068, 4.632, 2.0], [3.522, 8.957, 2.0], [1.914, 7.35, 2.0], [0.806, 0.806, 2.006], [10.066, 10.066, 2.006], [1.912, 1.912, 2.006], [3.524, 3.524, 2.006], [8.177, 5.414, 5.643], [0.025, 8.128, 5.643], [8.128, 0.025, 5.643], [10.849, 2.74, 5.643], [2.696, 5.458, 5.644], [5.414, 8.177, 5.643], [2.74, 10.849, 5.643], [5.458, 2.696, 5.644], [1.361, 6.793, 7.084], [4.077, 9.512, 7.079], [1.359, 1.359, 6.919], [4.077, 4.077, 6.92], [6.795, 6.795, 6.919], [9.513, 9.512, 6.91], [6.793, 1.361, 7.085], [9.512, 4.077, 7.079], [0.005, 5.427, 8.482], [2.727, 8.148, 8.481], [-0.004, -0.005, 8.231], [2.718, 2.717, 8.235], [5.437, 5.436, 8.236], [8.158, 8.158, 8.231], [5.428, 0.004, 8.482], [8.149, 2.726, 8.481], [4.158, 6.716, 9.73], [6.857, 9.434, 9.715], [3.996, 1.436, 9.73], [6.717, 4.157, 9.731], [9.435, 6.856, 9.716], [1.297, 9.59, 9.716], [9.591, 1.296, 9.716], [1.437, 3.995, 9.73], [3.226, 4.927, 10.949], [5.946, 7.646, 10.951], [2.208, 0.504, 10.953], [4.93, 3.223, 10.951], [7.649, 5.944, 10.953], [10.369, 8.655, 10.907], [8.657, 10.367, 10.906], [0.506, 2.206, 10.952], [2.586, 0.115, 12.341], [0.118, 2.584, 12.34], [10.876, 8.149, 12.855], [8.153, 10.872, 12.855], [5.569, 8.034, 12.34], [5.308, 2.843, 12.342], [2.846, 5.306, 12.34], [8.037, 5.565, 12.341]], "held_atoms": [0, 1, 2, 3, 4, 5, 6, 7, 8, 9, 10, 11, 12, 13, 14, 15, 16, 17, 18, 19, 20, 21, 22, 23, 24, 25, 26, 27, 28, 29, 30, 31], "kicked_atoms": [69, 74], "direction_of_the_kick": [0, 0, 1], "moves_of_over_0.2_Å_by_the_end_of_the_trial_at_10.16_eV": {"Si 41": [0.14, -0.01, 0.16], "Si 46": [0.06, -0.06, 0.2], "Si 47": [0.01, -0.13, 0.16], "Si 50": [-0.11, -0.07, 0.21], "Si 53": [0.07, 0.11, 0.21], "Si 54": [0.1, -0.05, 0.29], "Si 55": [0.04, -0.1, 0.29], "Si 57": [0.1, 0.1, 0.42], "Si 58": [-0.04, -0.16, 0.19], "Si 59": [0.16, 0.04, 0.19], "Si 60": [0.33, 0.17, -0.02], "Si 61": [-0.17, -0.33, -0.02], "Si 62": [-0.1, -0.1, 0.42], "Si 65": [0.13, -0.06, 0.17], "Si 66": [-0.16, -0.29, 0.06], "Si 68": [0.3, 0.16, 0.06], "Si 69": [0.22, -0.22, 4.14], "Si 70": [-0.3, 0.3, 0.83], "Si 71": [0.06, -0.12, 0.17], "H 72": [-0.1, -0.23, 0.06], "H 73": [0.25, -0.12, 0.21], "Cl 74": [-1.1, 1.1, 4.19], "Cl 75": [-0.92, 0.92, 0.21], "H 76": [0.13, -0.25, 0.22], "H 79": [0.23, 0.1, 0.06]}}, "run_times": ["r²SCAN relaxation in VASP (80 atoms): 414 s on 32 vCPUs (Intel Xeon).", "single point in VASP (r²SCAN), 7 runs (78 to 80 atoms): 60 to 716 s each on 32 vCPUs (AMD EPYC, Intel Xeon).", "single points of a free atom or molecule in VASP, in several spin states (r²SCAN), 4 runs (2 atoms): 30 to 73 s each on 16 vCPUs (AMD EPYC, Intel Xeon).", "a leg of a r²SCAN trajectory in VASP, 13 runs (80 atoms): 929 to 5,434 s each on 32 vCPUs (AMD EPYC, Intel Xeon).", "single points in VASP (r²SCAN, r²SCAN+rVV10, PBEsol, RPBE), 2 runs (78 to 80 atoms): 160 to 413 s each on 32 vCPUs (AMD EPYC, Intel Xeon).", "single points of a free atom or molecule in VASP, in several spin states (r²SCAN, r²SCAN+rVV10, PBEsol, RPBE) (2 atoms): 62 s on 16 vCPUs (AMD EPYC).", "r²SCAN single point in VASP, with Bader's charges by critic2 (80 atoms): 93 s on 32 vCPUs (AMD EPYC).", "single points in VASP (r²SCAN, HSE06), 2 runs (78 to 80 atoms): 664 to 1,798 s each on 32 vCPUs (AMD EPYC).", "single points of a free atom or molecule in VASP, in several spin states (r²SCAN, HSE06) (2 atoms): 153 s on 16 vCPUs (AMD EPYC)."]}